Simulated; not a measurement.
{"series": "Core levels of the products of the adsorption of InMe3 on Si(100)", "what_changes": "how the surface is ended", "about": "These values are gathered from the members' own records, and the series may have further members that aren't given here. A pair of members is compared in the methods that have both. The methods disagree on it if two put it in opposite orders, each by more than any stated margin, and it's otherwise too close to tell if one is within that margin. Signs are counted likewise. A percentage is null where the mean size is within the margin. Agreement between methods doesn't show that they're right.", "quantities": [{"quantity": "In 3d5/2 binding energy from the clean face's vacuum level, in eV", "methods_and_checks": ["Plane-wave PAW DFT in VASP 6.6.1, as the difference of total energies with and without a core hole, corrected on a surface for the hole's periodic images. Each functional takes the same structure, which r²SCAN+rVV10 in our DFT code relaxed, mostly from a learned potential's proposal. Each element's binding energies are tied to one measured line, so the functionals' agreement on their size shows little, and it's their changes between members that test them. The runs have a frozen core, and on our test molecules r²SCAN's 2p shifts of Al, Si, P and S were on average 6 to 7% larger than all-electron PySCF's, by up to 0.6 eV, and some metals' were off by as large a share or more. A small shift whose initial- and final-state parts nearly cancel can be off by a larger one. A member with unlike atoms of an element gives the sort that its note names. Unless the quantity names an element, that atom can be of another element from one member to the next, as the one that binds comes first. Outside metals each face has its own zero, its vacuum level, so a change of binding energy between faces includes that of their potentials, and spectra wouldn't show it as it stands. Members can differ in their site and coverage, and their own records have the known errors."], "members": [{"member": "bare Si(100), with buckled dimers (p(2×2))", "note": "3d5/2 of In in CH3In, bonded to C, and to 2 Si of the surface; its sort is unchecked against measurements", "r²SCAN": 449.43, "HSE06": 449.48, "PBEsol": 449.32}, {"member": "Si(100)-(2×1), with one Br on each dimer atom", "note": "3d5/2 of In in C2H6In, bonded to 2 C, and to Br of the surface; its sort is unchecked against measurements", "r²SCAN": 449.89, "HSE06": 449.91, "PBEsol": 449.79}, {"member": "Si(100)-(2×1), with one Cl on each dimer atom", "note": "3d5/2 of In in C2H6In, bonded to 2 C, and to Cl of the surface; its sort is unchecked against measurements", "r²SCAN": 450.4, "HSE06": 450.44, "PBEsol": 450.31}, {"member": "Si(100)-(2×1), with one F on each dimer atom", "note": "3d5/2 of In in C2H6In, bonded to 2 C, and to F of the surface; its sort is unchecked against measurements", "r²SCAN": 451.18, "HSE06": 451.21, "PBEsol": 451.06}, {"member": "Si(100)-(2×1), with one H on each dimer atom", "note": "3d5/2 of In in CH3In, bonded to C, and to 2 Si of the surface; its sort is unchecked against measurements", "r²SCAN": 449.13, "HSE06": 449.14, "PBEsol": 449.04}], "agreement": {"margin": 0.1, "all methods": {"on_each_member's_sign": {"agree": 5, "disagree": 0}, "on_each_pair's_order": {"agree": 10, "disagree": 0}}, "HSE06 against r²SCAN": {"on_each_member's_sign": {"agree": 5, "disagree": 0}, "on_each_pair's_order": {"agree": 10, "disagree": 0}, "mean_difference": 0.03, "mean_absolute_difference_as_percent_of_the_mean_size": 0.0, "mean_absolute_difference_in_changes_between_members_as_percent_of_their_mean_size": 2.0}, "PBEsol against r²SCAN": {"on_each_member's_sign": {"agree": 5, "disagree": 0}, "on_each_pair's_order": {"agree": 10, "disagree": 0}, "mean_difference": -0.102, "mean_absolute_difference_as_percent_of_the_mean_size": 0.0, "mean_absolute_difference_in_changes_between_members_as_percent_of_their_mean_size": 1.6}}}, {"quantity": "shift from free InMe3's In bonded to 3 C, in eV", "methods_and_checks": ["Plane-wave PAW DFT in VASP 6.6.1, as the difference of total energies with and without a core hole, corrected on a surface for the hole's periodic images. Each functional takes the same structure, which r²SCAN+rVV10 in our DFT code relaxed, mostly from a learned potential's proposal. Each element's binding energies are tied to one measured line, so the functionals' agreement on their size shows little, and it's their changes between members that test them. The runs have a frozen core, and on our test molecules r²SCAN's 2p shifts of Al, Si, P and S were on average 6 to 7% larger than all-electron PySCF's, by up to 0.6 eV, and some metals' were off by as large a share or more. A small shift whose initial- and final-state parts nearly cancel can be off by a larger one. A member with unlike atoms of an element gives the sort that its note names. Unless the quantity names an element, that atom can be of another element from one member to the next, as the one that binds comes first. Outside metals each face has its own zero, its vacuum level, so a change of binding energy between faces includes that of their potentials, and spectra wouldn't show it as it stands. Members can differ in their site and coverage, and their own records have the known errors."], "members": [{"member": "bare Si(100), with buckled dimers (p(2×2))", "note": "3d5/2 of In in CH3In, bonded to C, and to 2 Si of the surface; counted from free InMe3's In bonded to 3 C; its sort is unchecked against measurements", "r²SCAN": -1.06, "HSE06": -1.01, "PBEsol": -1.18}, {"member": "Si(100)-(2×1), with one Br on each dimer atom", "note": "3d5/2 of In in C2H6In, bonded to 2 C, and to Br of the surface; counted from free InMe3's In bonded to 3 C; its sort is unchecked against measurements", "r²SCAN": -0.6, "HSE06": -0.59, "PBEsol": -0.72}, {"member": "Si(100)-(2×1), with one Cl on each dimer atom", "note": "3d5/2 of In in C2H6In, bonded to 2 C, and to Cl of the surface; counted from free InMe3's In bonded to 3 C; its sort is unchecked against measurements", "r²SCAN": -0.09, "HSE06": -0.06, "PBEsol": -0.19}, {"member": "Si(100)-(2×1), with one F on each dimer atom", "note": "3d5/2 of In in C2H6In, bonded to 2 C, and to F of the surface; counted from free InMe3's In bonded to 3 C; its sort is unchecked against measurements", "r²SCAN": 0.69, "HSE06": 0.72, "PBEsol": 0.55}, {"member": "Si(100)-(2×1), with one H on each dimer atom", "note": "3d5/2 of In in CH3In, bonded to C, and to 2 Si of the surface; counted from free InMe3's In bonded to 3 C; its sort is unchecked against measurements", "r²SCAN": -1.36, "HSE06": -1.35, "PBEsol": -1.47}], "agreement": {"margin": 0.1, "all methods": {"on_each_member's_sign": {"agree": 4, "disagree": 0, "too_close_to_tell": 1}, "on_each_pair's_order": {"agree": 10, "disagree": 0}}, "HSE06 against r²SCAN": {"on_each_member's_sign": {"agree": 4, "disagree": 0, "too_close_to_tell": 1}, "on_each_pair's_order": {"agree": 10, "disagree": 0}, "mean_difference": 0.026, "mean_absolute_difference_as_percent_of_the_mean_size": 3.4, "mean_absolute_difference_in_changes_between_members_as_percent_of_their_mean_size": 2.0}, "PBEsol against r²SCAN": {"on_each_member's_sign": {"agree": 4, "disagree": 0, "too_close_to_tell": 1}, "on_each_pair's_order": {"agree": 10, "disagree": 0}, "mean_difference": -0.118, "mean_absolute_difference_as_percent_of_the_mean_size": 15.5, "mean_absolute_difference_in_changes_between_members_as_percent_of_their_mean_size": 1.8}}}, {"quantity": "C 1s binding energy from the clean face's vacuum level, in eV", "methods_and_checks": ["Plane-wave PAW DFT in VASP 6.6.1, as the difference of total energies with and without a core hole, corrected on a surface for the hole's periodic images. Each functional takes the same structure, which r²SCAN+rVV10 in our DFT code relaxed, mostly from a learned potential's proposal. Each element's binding energies are tied to one measured line, so the functionals' agreement on their size shows little, and it's their changes between members that test them. The runs have a frozen core, and on our test molecules r²SCAN's 2p shifts of Al, Si, P and S were on average 6 to 7% larger than all-electron PySCF's, by up to 0.6 eV, and some metals' were off by as large a share or more. A small shift whose initial- and final-state parts nearly cancel can be off by a larger one. A member with unlike atoms of an element gives the sort that its note names. Unless the quantity names an element, that atom can be of another element from one member to the next, as the one that binds comes first. Outside metals each face has its own zero, its vacuum level, so a change of binding energy between faces includes that of their potentials, and spectra wouldn't show it as it stands. Members can differ in their site and coverage, and their own records have the known errors."], "members": [{"member": "bare Si(100), with buckled dimers (p(2×2))", "note": "1s of C in CH3, bonded to 3 H, and to Si of the surface; its sort is unchecked against measurements", "r²SCAN": 289.0, "HSE06": 289.0, "PBEsol": 288.99}, {"member": "Si(100)-(2×1), with one Br on each dimer atom", "note": "1s of C in CH3, bonded to 3 H, and to Si of the surface; its sort is unchecked against measurements", "r²SCAN": 288.53, "HSE06": 288.57, "PBEsol": 288.52}, {"member": "Si(100)-(2×1), with one Cl on each dimer atom", "note": "1s of C in CH3, bonded to 3 H, and to Si of the surface; its sort is unchecked against measurements", "r²SCAN": 289.41, "HSE06": 289.47, "PBEsol": 289.36}, {"member": "Si(100)-(2×1), with one F on each dimer atom", "note": "1s of C in CH3, bonded to 3 H, and to Si of the surface; its sort is unchecked against measurements", "r²SCAN": 290.09, "HSE06": 290.16, "PBEsol": 290.07}, {"member": "Si(100)-(2×1), with one H on each dimer atom", "note": "1s of C in CH3, bonded to 3 H, and to Si of the surface; its sort is unchecked against measurements", "r²SCAN": 288.92, "HSE06": 288.94, "PBEsol": 288.91}], "agreement": {"margin": 0.1, "all methods": {"on_each_member's_sign": {"agree": 5, "disagree": 0}, "on_each_pair's_order": {"agree": 9, "disagree": 0, "too_close_to_tell": 1}}, "HSE06 against r²SCAN": {"on_each_member's_sign": {"agree": 5, "disagree": 0}, "on_each_pair's_order": {"agree": 9, "disagree": 0, "too_close_to_tell": 1}, "mean_difference": 0.038, "mean_absolute_difference_as_percent_of_the_mean_size": 0.0, "mean_absolute_difference_in_changes_between_members_as_percent_of_their_mean_size": 5.0}, "PBEsol against r²SCAN": {"on_each_member's_sign": {"agree": 5, "disagree": 0}, "on_each_pair's_order": {"agree": 9, "disagree": 0, "too_close_to_tell": 1}, "mean_difference": -0.02, "mean_absolute_difference_as_percent_of_the_mean_size": 0.0, "mean_absolute_difference_in_changes_between_members_as_percent_of_their_mean_size": 2.5}}}, {"quantity": "shift from free InMe3's C bonded to 3 H and In, in eV", "methods_and_checks": ["Plane-wave PAW DFT in VASP 6.6.1, as the difference of total energies with and without a core hole, corrected on a surface for the hole's periodic images. Each functional takes the same structure, which r²SCAN+rVV10 in our DFT code relaxed, mostly from a learned potential's proposal. Each element's binding energies are tied to one measured line, so the functionals' agreement on their size shows little, and it's their changes between members that test them. The runs have a frozen core, and on our test molecules r²SCAN's 2p shifts of Al, Si, P and S were on average 6 to 7% larger than all-electron PySCF's, by up to 0.6 eV, and some metals' were off by as large a share or more. A small shift whose initial- and final-state parts nearly cancel can be off by a larger one. A member with unlike atoms of an element gives the sort that its note names. Unless the quantity names an element, that atom can be of another element from one member to the next, as the one that binds comes first. Outside metals each face has its own zero, its vacuum level, so a change of binding energy between faces includes that of their potentials, and spectra wouldn't show it as it stands. Members can differ in their site and coverage, and their own records have the known errors."], "members": [{"member": "bare Si(100), with buckled dimers (p(2×2))", "note": "1s of C in CH3, bonded to 3 H, and to Si of the surface; counted from free InMe3's C bonded to 3 H and In; its sort is unchecked against measurements", "r²SCAN": -0.35, "HSE06": -0.39, "PBEsol": -0.49}, {"member": "Si(100)-(2×1), with one Br on each dimer atom", "note": "1s of C in CH3, bonded to 3 H, and to Si of the surface; counted from free InMe3's C bonded to 3 H and In; its sort is unchecked against measurements", "r²SCAN": -0.82, "HSE06": -0.81, "PBEsol": -0.96}, {"member": "Si(100)-(2×1), with one Cl on each dimer atom", "note": "1s of C in CH3, bonded to 3 H, and to Si of the surface; counted from free InMe3's C bonded to 3 H and In; its sort is unchecked against measurements", "r²SCAN": 0.06, "HSE06": 0.08, "PBEsol": -0.11}, {"member": "Si(100)-(2×1), with one F on each dimer atom", "note": "1s of C in CH3, bonded to 3 H, and to Si of the surface; counted from free InMe3's C bonded to 3 H and In; its sort is unchecked against measurements", "r²SCAN": 0.74, "HSE06": 0.77, "PBEsol": 0.6}, {"member": "Si(100)-(2×1), with one H on each dimer atom", "note": "1s of C in CH3, bonded to 3 H, and to Si of the surface; counted from free InMe3's C bonded to 3 H and In; its sort is unchecked against measurements", "r²SCAN": -0.43, "HSE06": -0.45, "PBEsol": -0.57}], "agreement": {"margin": 0.1, "all methods": {"on_each_member's_sign": {"agree": 4, "disagree": 0, "too_close_to_tell": 1}, "on_each_pair's_order": {"agree": 9, "disagree": 0, "too_close_to_tell": 1}}, "HSE06 against r²SCAN": {"on_each_member's_sign": {"agree": 4, "disagree": 0, "too_close_to_tell": 1}, "on_each_pair's_order": {"agree": 9, "disagree": 0, "too_close_to_tell": 1}, "mean_difference": 0.0, "mean_absolute_difference_as_percent_of_the_mean_size": 5.0, "mean_absolute_difference_in_changes_between_members_as_percent_of_their_mean_size": 5.0}, "PBEsol against r²SCAN": {"on_each_member's_sign": {"agree": 4, "disagree": 0, "too_close_to_tell": 1}, "on_each_pair's_order": {"agree": 9, "disagree": 0, "too_close_to_tell": 1}, "mean_difference": -0.146, "mean_absolute_difference_as_percent_of_the_mean_size": 30.4, "mean_absolute_difference_in_changes_between_members_as_percent_of_their_mean_size": 1.7}}}, {"quantity": "shift from the substrate's own line, of a surface atom that the species has changed, in eV", "methods_and_checks": ["Plane-wave PAW DFT in VASP 6.6.1, as the difference of total energies with and without a core hole, corrected on a surface for the hole's periodic images. Each functional takes the same structure, which r²SCAN+rVV10 in our DFT code relaxed, mostly from a learned potential's proposal. Each element's binding energies are tied to one measured line, so the functionals' agreement on their size shows little, and it's their changes between members that test them. The runs have a frozen core, and on our test molecules r²SCAN's 2p shifts of Al, Si, P and S were on average 6 to 7% larger than all-electron PySCF's, by up to 0.6 eV, and some metals' were off by as large a share or more. A small shift whose initial- and final-state parts nearly cancel can be off by a larger one. A member with unlike atoms of an element gives the sort that its note names. Unless the quantity names an element, that atom can be of another element from one member to the next, as the one that binds comes first. Outside metals each face has its own zero, its vacuum level, so a change of binding energy between faces includes that of their potentials, and spectra wouldn't show it as it stands. Members can differ in their site and coverage, and their own records have the known errors."], "members": [{"member": "bare Si(100), with buckled dimers (p(2×2))", "note": "2p3/2 of surface Si bonded to 3 Si, and to C of the species; its sort is unchecked against measurements", "r²SCAN": 0.16, "HSE06": 0.16, "PBEsol": 0.14}, {"member": "Si(100)-(2×1), with one Br on each dimer atom", "note": "2p3/2 of surface Si bonded to 3 Si, and to C of the species; its sort is unchecked against measurements", "r²SCAN": 0.06, "HSE06": 0.06, "PBEsol": 0.04}, {"member": "Si(100)-(2×1), with one Cl on each dimer atom", "note": "2p3/2 of surface Si bonded to 3 Si, and to C of the species; its sort is unchecked against measurements", "r²SCAN": 0.2, "HSE06": 0.2, "PBEsol": 0.17}, {"member": "Si(100)-(2×1), with one F on each dimer atom", "note": "2p3/2 of surface Si bonded to 3 Si, and to C of the species; its sort is unchecked against measurements", "r²SCAN": 0.18, "HSE06": 0.16, "PBEsol": 0.15}, {"member": "Si(100)-(2×1), with one H on each dimer atom", "note": "2p3/2 of surface Si bonded to H and Si, and to 2 C of the species; its sort is unchecked against measurements", "r²SCAN": 1.0, "HSE06": 0.96, "PBEsol": 0.84}], "agreement": {"margin": 0.1, "all methods": {"on_each_member's_sign": {"agree": 4, "disagree": 0, "too_close_to_tell": 1}, "on_each_pair's_order": {"agree": 5, "disagree": 0, "too_close_to_tell": 5}}, "HSE06 against r²SCAN": {"on_each_member's_sign": {"agree": 4, "disagree": 0, "too_close_to_tell": 1}, "on_each_pair's_order": {"agree": 5, "disagree": 0, "too_close_to_tell": 5}, "mean_difference": -0.012, "mean_absolute_difference_as_percent_of_the_mean_size": 3.8, "mean_absolute_difference_in_changes_between_members_as_percent_of_their_mean_size": 5.2}, "PBEsol against r²SCAN": {"on_each_member's_sign": {"agree": 4, "disagree": 0, "too_close_to_tell": 1}, "on_each_pair's_order": {"agree": 6, "disagree": 0, "too_close_to_tell": 4}, "mean_difference": -0.052, "mean_absolute_difference_as_percent_of_the_mean_size": 16.2, "mean_absolute_difference_in_changes_between_members_as_percent_of_their_mean_size": 15.1}}}]}